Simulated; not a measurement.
{"formula": "FeCoNi2", "space_group": "I4/mmm", "property": "relaxed structure and formation energy", "method": {"name": "r²SCAN", "program": "dft", "known_error": "On magnetic metals in our tests, it missed measured formation enthalpies by 0.08 eV per atom and volumes by 2% on average. Its competing phases and elements may have used any of our builds. Put on one zero, their energies agreed within 0.13 meV per atom in nine of ten, but about one magnetic run in fifty ended in another state."}, "notes": ["A learned potential took the relaxation's first steps, and DFT finished it. No distortion of lower symmetry was looked for, except any that an order of spins or orbitals brings, so the crystal may be unstable against one.", "The hull is built from a list of measured and predicted phases of these elements, in the same method. Most of those were relaxed by a learned potential and then loosely by DFT, which in a few left the potential's cell as it was.", "In our tests the cohesive energies of 22 transition metals missed by 0.4 eV per atom on average, and a compound carries its elements' errors in proportion.", "The states at the Fermi level are averaged over about 0.1 eV.", "The formation energy is relative to ferromagnetic bcc Fe, ferromagnetic fcc Co (lower in r²SCAN than its usual form) and ferromagnetic fcc Ni.", "r²SCAN puts the magnetic metals Cr, Fe and Co too low in energy beside many of their compounds, so one that has been made can seem unstable, most of all where that element is among its competing phases. In our tests, the formation energies of CoSb, Co₂P, Zr₂Co, HfCo₂, FeGe, FeSi and Cr₃Si lay about 0.1 to 0.2 eV per atom above measured ones, but those of Pt's alloys with Cr or Fe (CrPt₃, FePt, FePt₃ and Fe₃Pt) lay about as far below.", "r²SCAN can give a metal moments that are too large, or that the real one lacks, and can choose the wrong order."], "caution": "Some of these results are doubtful; see the notes after them.", "structure": {"cell": {"a": 3.484, "c": 7.164}, "sites": [["Fe", "2a", 0, 0, 0], ["Co", "2b", 0, 0, 0.5], ["Ni", "4d", 0, 0.5, 0.25]], "relaxed_in": "r²SCAN", "before_relaxation": {"source": "a calculated one from the Alexandria database", "space_group": "I4/mmm", "cell": {"a": 3.511, "c": 7.21}, "sites": [["Fe", "2a", 0, 0, 0], ["Co", "2b", 0, 0, 0.5], ["Ni", "4d", 0, 0.5, 0.25]]}}, "values": {"formation_energy_eV_per_atom": -0.099, "energy_above_hull_meV_per_atom": 27, "cohesive_energy_eV_per_atom": 4.77, "band_gap_eV": 0.0, "states_at_fermi_level_per_eV_per_atom": 0.58, "unenhanced_sommerfeld_coefficient_mJ_per_K2_per_mol_of_atoms": 1.38, "density_g_per_cm3": 8.87, "volume_Å3_per_atom": 10.87, "magnetic_order": "ferromagnetic", "kind_of_order_is_decided_in_this_method": true, "net_moment_μB_per_formula_unit": 5.97, "dimensions_of_bonding": 3, "is_polar": false, "nearest_neighbours_Å": {"Fe–Co": 2.46, "Ni–Ni": 2.46}, "neighbours": {"Fe": "4 Co at 2.46 Å and 8 Ni at 2.50 Å [cuboctahedron]", "Co": "4 Fe at 2.46 Å and 8 Ni at 2.50 Å [cuboctahedron]", "Ni": "4 Ni at 2.46 Å, 4 Fe at 2.50 Å and 4 Co at 2.50 Å [cuboctahedron]"}, "shortest_distances_of_other_pairs_Å": {"Fe–Fe": 3.48, "Co–Co": 3.48}, "lowest_mixture_of_other_formulas": [{"formula": "FeNi3", "space_group": "Pm-3m", "share_of_atoms": 0.6, "formation_energy_eV_per_atom": -0.13, "structure_is_from": "the Materials Project"}, {"formula": "FeCo", "space_group": "Pm-3m", "share_of_atoms": 0.2, "formation_energy_eV_per_atom": -0.219, "structure_is_from": "the Materials Project"}, {"formula": "Co3Ni", "space_group": "P6_3/mmc", "share_of_atoms": 0.2, "formation_energy_eV_per_atom": -0.021, "structure_is_from": "the Materials Project"}], "energy_above_that_mixture_meV_per_atom": 27}, "notes_on_the_results": {"notes": ["Another structure of this formula, one from Alexandria in space group P4/mmm, lies 4 meV per atom below the crystal, which counts as a tie, and has nearly the same volume."]}, "run_times": {"relaxation_and_ground_state": ["The learned potential PET-OMat, first guess at the structure, which DFT may not use (4 atoms): 8 s on 4 vCPUs (Intel Xeon).", "r²SCAN single point, 14 runs: from 6 s (4 atoms, 800 k-points, light settings) to 34 s (16 atoms, 200 k-points, spin-polarised, light settings) on 4 vCPUs (AMD EPYC), summing to 3.7 min.", "r²SCAN single point, 2 runs (spin-polarised, light settings): 11 s (16 atoms, 200 k-points) and 12 s (8 atoms, 500 k-points) on 16 vCPUs (AMD EPYC).", "r²SCAN relaxation (4 atoms, 864 k-points, spin-polarised, 4 steps): 12 s on 4 vCPUs (AMD EPYC).", "r²SCAN relaxation, 3 runs (spin-polarised): from 11 s (8 atoms, 432 k-points, 5 steps) to 23 s (8 atoms, 432 k-points, 6 steps) on 16 vCPUs (AMD EPYC), summing to 48 s.", "r²SCAN single point with band energies (4 atoms, 4,800 k-points, bands at 399 k-points, spin-polarised): 18 s on 16 vCPUs (AMD EPYC).", "Together these used 40 vCPU-minutes."]}}